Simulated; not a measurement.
{"film": "amorphous Ga–Zn oxide (Ga:Zn = 1:2)", "defect": "one added H", "method": "Plane-wave PAW DFT in VASP 6.6.1, with the potentials In_d, Ga_d_GW, Zn, O and H, at 450 eV, in a periodic amorphous cell of about 72 metal atoms, made self-consistent at the one k-point (¼, ¼, ¼). Each run begins with a rough one in PBEsol, which in a charged cell gives a BRMIX warning, as it starts from neutral atoms. Every run is a single point at a structure that r²SCAN relaxed in our DFT code, in a cell that a learned potential had quenched. A defect's structure is a minimum from a search about one site. It needn't be the lowest there, nor its charge the stable one. The cell has one defect for about 100 O, and a uniform background cancels any charge. Its O are matched to the perfect film's by the least movement, which also names any vacant site, and a distance from the defect is from the nearest of that site and its H. r²SCAN and LAK are meta-GGAs, and HSE06 is a screened hybrid. A quadrupole coupling, as NMR sees it, is C_Q = eQV_zz/h, where V_zz is the largest principal value in size of the electric field gradient at the nucleus, with the atoms at rest and no spin. η is that tensor's asymmetry, from 0 to 1, and near 1 the sign of C_Q means little. Q is 2.85783 for ²H, −25.58 for ¹⁷O, 772 for ¹¹⁵In, 107 for ⁷¹Ga and 122 for ⁶⁷Zn, in mb (Pyykkö, Mol. Phys. 116, 1328, 2018), the last good to 8%. The cores are frozen, so their polarisation is left out. The atoms described are any H, any hydroxyl's O, the nearest metal to any H on metal and, where electrons are trapped, the nearby metal or pair of metals whose spheres gain most s electrons in r²SCAN. Beside an H, those must also match the metals that hold the electrons in our DFT code. If that leaves no O or no metal, the most changed one is added, which is that within 4 Å whose 1s level the defect moves most, up or down. In, Ga and Zn count as bonded to O within 2.65, 2.35 and 2.5 Å, and to H within 2.45, 2.2 and 2.25, and H to O within 1.3.", "film's_making": "The film is modelled by 7 cubic, periodic and stoichiometric cells of 156 atoms, with no surface and no hydrogen of their own. A learned potential cooled each from a melt, at 30 K/ps from 1,900 to 700 K, at no pressure. Most compositions were cooled more slowly, but those like this one then tend to crystallise. 1 more of this film's cells was dropped for beginning to crystallise. r²SCAN relaxed the cells to zero pressure, though a cube keeps a shear stress of about 1 GPa, and aged them: it put a vacancy (neutral, and +2) or a proton at each O, or a hydride beside each metal atom, relaxed, undid that and relaxed again, and kept any form that was over 0.04 eV lower with no O–O or metal–metal bond. A wider search can still find lower ones. A sputtered or ALD film isn't made so, and its structure may differ.", "known_errors": "Against PySCF's r²SCAN with all electrons in 11 small molecules, the gradients at In, Ga and Zn were on average 10 to 12% too small with the usual potentials, and 2 to 4% with semicore ones, which free the next s and p shells. With either they were about 4% too small at O, and 3% too large at H. In four cells of amorphous InGaZnO₄, semicore potentials raised In's by 10%, Ga's by 9% and Zn's by 4%. No value here is corrected for that. In five defects' cells with the usual potentials, a cutoff of 600 eV or four k-points moved an element's in r²SCAN by under 1% on average. No larger cell was tried, and no second code has repeated a film.", "lab_check": "Against seven measured couplings of Zn, Ga and O in crystalline oxides and hydroxides, r²SCAN's median miss was 20%, which misses our bar of 15%, LAK's 20% and HSE06's 18%. r²SCAN's were 20 to 26% too small at three Ga, 43% at the one Zn, and up to 17% too large at three O. With semicore potentials, which we tried afterwards, its median miss was 18%. We found none at In or H, or in a film.", "series": "Quadrupole couplings: added H atoms in amorphous Ga–Zn oxide (Ga:Zn = 1:2)", "cell": {"name": "cell 6, site 99", "atoms_with_no_defect": "Ga24 Zn48 O84", "side_Å": 12.54, "film's_density_g/cm³": 5.14}, "charge": "−1", "hydrogen_is": "a hydroxyl", "atoms_within_4_Å_of_the_defect_or_described_below,_by_their_numbers_in_this_cell,_xyz_in_Å": "H 156: 0.00 0.00 0.00; O 130: 0.00 0.79 0.61; O 99: -0.31 -0.96 -1.34; Zn 24: -0.05 2.34 -0.74; Ga 9: -1.77 0.37 1.71; Zn 70: 1.49 0.91 1.93; O 127: -2.65 -0.13 0.00; Ga 14: 0.92 -0.27 -2.53; Zn 65: -2.12 -0.19 -1.87; O 134: 0.35 1.50 -2.52; Ga 18: -0.37 -2.77 -0.99; O 88: -1.22 -1.45 2.28; O 75: 2.63 -0.47 -1.86; O 90: 1.31 -3.19 -0.33; Zn 28: 0.60 -1.92 2.87; O 121: 2.12 -0.71 2.74; O 136: 3.00 1.65 0.94; Ga 16: 3.51 0.88 -0.85; O 82: -1.90 2.97 -1.27; O 145: -1.96 -3.26 -0.20; O 151: 0.72 3.82 0.20", "about_this_form": ["In r²SCAN this form's highest filled level lies over the conduction edge or within 0.3 eV of it, so in a larger cell the band may take its electrons.", "Its H is bonded as at charge +1, and metals nearby trap the two further electrons. Except in Ga-rich films with no In, such forms nearly always lie over their site's form at +1 in HSE06, even with the Fermi level at the conduction edge."], "nuclei": [{"nucleus": "²H of atom 156", "is": "a hydroxyl's H", "neighbours_(and_how_many_O_each_metal_has)": "nearest O at 0.996 and 1.68 Å; its O has Zn at 2.00 Å (4 O), Zn at 2.06 Å (4 O), Ga at 2.12 Å (3 O)", "C_Q_MHz": {"r²SCAN": 0.204, "LAK": 0.203, "HSE06": 0.206}, "η": {"r²SCAN": 0.04, "LAK": 0.04, "HSE06": 0.04}}, {"nucleus": "¹⁷O of atom 130", "is": "a hydroxyl's O", "neighbours_(and_how_many_O_each_metal_has)": "Zn at 2.00 Å (4 O), Zn at 2.06 Å (4 O), Ga at 2.12 Å (3 O); H at 0.996 Å", "from_the_defect_Å": 1.0, "in_the_perfect_film": "Ga at 1.79 Å (4 O), Zn at 1.92 Å (4 O), Zn at 1.96 Å (4 O)", "moved_from_there_Å": 0.28, "in_the_perfect_film_in_r²SCAN": {"C_Q_MHz": 4.87, "η": 0.43}, "C_Q_MHz": {"r²SCAN": -3.93, "LAK": -4.19, "HSE06": -4.04}, "η": {"r²SCAN": 0.35, "LAK": 0.31, "HSE06": 0.38}}, {"nucleus": "⁷¹Ga of atom 9", "is": "a metal with a share of the trapped electrons", "neighbours": "O at 1.98, 1.98 and 2.12 Å; nearest metal Ga at 3.11 Å", "from_the_defect_Å": 2.49, "in_the_perfect_film": "O at 1.79, 1.82, 1.83 and 1.99 Å; nearest metal Zn at 2.94 Å", "moved_from_there_Å": 1.52, "s_electrons_gained_in_r²SCAN": 0.26, "in_the_perfect_film_in_r²SCAN": {"C_Q_MHz": 28.3, "η": 0.45}, "C_Q_MHz": {"r²SCAN": 19.8, "LAK": -20.7, "HSE06": -20.6}, "η": {"r²SCAN": 0.97, "LAK": 0.98, "HSE06": 0.97}}], "other_atoms_within_4_Å": {"columns": "the atom (and its neighbours), its distance from the defect in Å, C_Q in MHz in the perfect film in r²SCAN, the same here in r²SCAN, LAK and HSE06, and η here in r²SCAN", "rows": ["O 99 (Ga2Zn, was Ga3Zn) 1.68 3.59 -3.11 -2.97 -3.25 0.79", "Zn 24 (4 O) 2.46 17.2 -18.8 -19.1 -19.5 0.56", "Zn 70 (4 O) 2.60 18.3 13.7 13.8 13.8 0.45", "O 127 (Ga2Zn) 2.65 5.24 4.95 4.63 5.11 0.24", "Ga 14 (4 O) 2.71 14.6 9.4 9.4 9.8 0.67", "Zn 65 (4 O) 2.83 37.7 21.2 21.6 21.5 0.87", "O 134 (GaZn2) 2.95 3.97 -3.86 -3.76 -4.01 1.00", "Ga 18 (4 O) 2.96 14.8 7.4 7.4 7.7 0.75", "O 88 (Ga2Zn) 2.97 5.97 5.80 5.44 5.99 0.48", "O 75 (Ga2Zn) 3.25 4.33 4.22 3.92 4.40 0.52", "O 90 (Ga2Zn) 3.46 5.71 5.69 5.36 5.86 0.39", "Zn 28 (4 O) 3.50 18.7 18.1 18.3 18.4 0.45", "O 121 (GaZn2) 3.54 4.37 4.32 -4.08 4.49 0.98", "O 136 (GaZn3) 3.55 -1.95 -1.78 -1.70 -1.85 0.11", "Ga 16 (5 O) 3.71 28.4 28.8 29.1 30.0 0.95", "O 82 (Ga2Zn) 3.74 5.71 5.74 5.37 5.95 0.68", "O 145 (Ga2Zn) 3.81 4.79 5.32 5.02 5.50 0.60", "O 151 (GaZn2) 3.89 5.63 5.66 5.24 5.86 0.36"]}, "run_times": ["r²SCAN ground state, with core levels and field gradients, in VASP, 2 runs (156 to 157 atoms): 522 to 621 s each on 16 vCPUs (AMD EPYC).", "LAK ground state, with core levels and field gradients, in VASP (157 atoms): 499 s on 16 vCPUs (Intel Xeon).", "HSE06 ground state, with core levels and field gradients, in VASP (157 atoms): 2,242 s on 16 vCPUs (Intel Xeon)."]}